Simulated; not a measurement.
{"formula": "CaY2Se2S2", "space_group": "P2/m", "property": "electronic permittivity and Born charges", "method": {"name": "HSE06 perturbation theory, with the ions held, on the structure from r²SCAN+rVV10", "program": "dft", "known_error": "In our tests of HSE06 on 19 crystals without moments, the electronic permittivity was typically 2% from the measured one, and at worst 35% too low."}, "notes": ["The indices and the reflectance, at normal incidence, hold well below the gap and above the vibrations, and the polarisability is by Clausius and Mossotti's relation. A single permittivity is a mean over directions, and the single index and the reflectance follow from the mean electronic permittivity. The principal indices are listed lowest first, and the birefringence is their spread.", "Tensors have x along a and y in the plane of a and b, and a Born tensor is that of the atom at its site's listed position, with a row for each direction of the field. An element's sites are numbered in the structure's order.", "The structure's stability wasn't tested in HSE06.", "The remaining notes are on the crystal's structure and ground state.", "The gap in r²SCAN+rVV10 is typically 20 to 30% too narrow, by our tests."], "caution": "Some of these results are doubtful; see the notes after them.", "structure": {"cell": {"a": 6.849, "b": 4.07, "c": 6.934, "beta": 105.11}, "sites": [["Ca", "1a", 0, 0, 0], ["Y", "1f", 0, 0.5, 0.5], ["Y", "1g", 0.5, 0, 0.5], ["Se", "2n", 0.2691, 0.5, 0.2457], ["S", "2m", 0.2228, 0, 0.7148]], "relaxed_in": "r²SCAN+rVV10", "starting_structure": "a calculated one, made by putting other elements into a structure from the Materials Project or the Crystallography Open Database and relaxing it with the learned potential PET-OMat"}, "values": {"electronic_permittivity": 5.23, "refractive_index": 2.29, "principal_refractive_indices": [2.169, 2.338, 2.347], "birefringence": 0.178, "reflectance_below_the_gap": 0.153, "electronic_polarisability_Å3_per_formula_unit": 26.1, "electronic_permittivity_tensor": [[5.46, 0, 0.03], [0, 5.51, 0], [0.03, 0, 4.7]], "born_charges_e": [{"site": "Ca", "mean": 2.6, "tensor": [[2.1, 0, -0.12], [0, 2.26, 0], [0.03, 0, 3.44]]}, {"site": "Y1", "mean": 3.18, "tensor": [[3.31, 0, -0.06], [0, 4.17, 0], [-0.15, 0, 2.06]]}, {"site": "Y2", "mean": 3.74, "tensor": [[4.82, 0, 0.14], [0, 3.96, 0], [0.07, 0, 2.44]]}, {"site": "Se", "mean": -2.3, "tensor": [[-2.16, 0, -0.57], [0, -2.69, 0], [-0.56, 0, -2.06]]}, {"site": "S", "mean": -2.46, "tensor": [[-2.95, 0, 0.59], [0, -2.5, 0], [0.58, 0, -1.91]]}]}, "ground_state": {"method": "r²SCAN+rVV10", "program": "dft", "energy_above_hull_meV_per_atom": 38, "magnetic_order": "none"}, "notes_on_the_results": {"notes": ["Those differ slightly, which adds to the error of any difference between the runs, and can by itself fail a check.", "The field's k-mesh was a little too coarse. So HSE06's response is corrected by two thirds of the change that r²SCAN shows from that mesh to a converged one, since HSE06's electronic permittivity changed by about that share in our tests. Uncorrected, the mean electronic permittivity is 5.13."]}, "run_times": {"this_property": ["HSE06 single point (7 atoms, 32 k-points): 10 s on 16 vCPUs (AMD EPYC).", "HSE06 DFPT permittivity and Born charges with their ground state (7 atoms, 32 k-points): 13 min on 16 vCPUs (Intel Xeon).", "r²SCAN DFPT permittivity and Born charges with their ground state (7 atoms, 32 k-points): 2.2 min on 4 vCPUs (Intel Xeon).", "r²SCAN DFPT permittivity and Born charges with their ground state (7 atoms, 80 k-points, further k-points of its own for the field's response): 13 s on 16 vCPUs (AMD EPYC).", "Together these used 3.7 vCPU-hours."]}}